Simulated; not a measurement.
{"formula": "AgSCN", "space_group": "C2/c", "property": "surface energy and band edges", "of": {"face": "(1 0 -1)", "termination": "S, with C at 0.19 Å beneath it as cut"}, "method": {"name": "r²SCAN on a slab, with HSE06 for the band edges that are marked so", "program": "dft", "known_error": "In our tests on ten faces, ionisation energies were on average 0.4 eV off in HSE06 and 0.8 in r²SCAN, and up to 1.1 and 1.7 too low (MgO), and seven faces' affinities 0.3 and 0.4 eV off on average, and up to 0.9 and 1.2; the surface energy is untested."}, "notes": ["The cut breaks 4.3 Ag–S (2.94 Å) and 2.2 Ag–Ag (3.06 Å) bonds per nm², for the two new faces together.", "The slab is bare and stoichiometric. A learned potential (PET-OMat) chose its cut and starting positions, from which r²SCAN relaxed it, with its middle held. A reconstruction may have been missed.", "The remaining notes are on the crystal's structure and ground state.", "r²SCAN puts Cu's and Ag's filled d levels too high, so such a compound's gap is typically 0.6 to 1.1 eV too narrow, and can close."], "caution": "Some of these results are doubtful; see the notes after them.", "values": {"surface_energy_J_per_m2": 0.1, "ionisation_energy_eV": 5.94, "electron_affinity_eV": 3.24, "ionisation_energy_hse06_eV": 6.41, "electron_affinity_hse06_eV": 2.95, "gap_at_face_eV": 2.69, "tensile_surface_stress_averaged_over_directions_N_per_m": 0.1, "outer_atoms_move_out_from_slab_middle_A": {"S": 0.06}}, "structure": {"cell": {"a": 8.723, "b": 8.075, "c": 8.14, "beta": 94.03}, "sites": [["Ag", "8f", 0.0957, 0.1427, 0.0996], ["C", "8f", 0.1425, 0.3934, 0.6106], ["N", "8f", 0.0572, 0.2977, 0.548], ["S", "8f", 0.2392, 0.0311, 0.802]], "relaxed_in": "r²SCAN", "starting_structure": "a measured one from the Crystallography Open Database", "slab": {"atoms": 96, "thickness_A": 18.5, "surface_cell": {"a": 8.08, "b": 11.51, "gamma": 90.0}}}, "ground_state": {"method": "r²SCAN", "program": "dft", "energy_above_hull_meV_per_atom": 268, "magnetic_order": "none"}, "notes_on_the_results": {"notes": ["The face is weakly bound and r²SCAN lacks long-range dispersion forces, so its surface energy may be too low.", "Another cut of this face gives 0.13 J/m²."]}, "run_times": {"this_property": ["The learned potential PET-OMat, first guess at the structure, which DFT may not use (16 atoms): 11 s on 4 vCPUs (Intel Xeon).", "The learned potential PET-OMat, screening and relaxations of candidate slabs, 3 runs (at most 128 atoms): from 2.7 min (1 face) to 13 min (15 faces) on 16 vCPUs (AMD EPYC), summing to 20 min.", "r²SCAN relaxation in a fixed cell, 8 runs (cell with vacuum): from 20 s (48 atoms, 4 k-points, 5 steps) to 1.7 min (80 atoms, 6 k-points, 15 steps) on 16 vCPUs (AMD EPYC), summing to 7.0 min.", "r²SCAN single point, 11 runs (cell with vacuum): from 13 s (48 atoms, 6 k-points) to 32 s (96 atoms, 6 k-points) on 16 vCPUs, summing to 4.0 min.", "r²SCAN single point, 4 runs: from 10 s (16 atoms, 54 k-points) to 40 s (48 atoms, 4 k-points, cell with vacuum) on 4 vCPUs (AMD EPYC), summing to 79 s.", "r²SCAN single point with band energies, 4 runs (cell with vacuum): from 87 s (80 atoms, 12 k-points, bands at 22 k-points) to 97 s (80 atoms, 9 k-points, bands at 20 k-points) on 16 vCPUs (AMD EPYC), summing to 6.1 min.", "r²SCAN single point with band energies, 2 runs (16 atoms, bands at 1 k-point): 11 s (30 k-points) and 12 s (32 k-points) on 4 vCPUs (AMD EPYC).", "HSE06 single point with band energies (16 atoms, 32 k-points, bands at 2 k-points): 22 s on 16 vCPUs (AMD EPYC).", "HSE06 single point, 2 runs (48 atoms, cell with vacuum): 12 min (4 k-points) and 19 min (6 k-points) on 16 vCPUs (AMD EPYC).", "HSE06 single point, 2 runs (64 atoms, 4 k-points, cell with vacuum): 16 to 18 min each on 32 vCPUs (AMD EPYC).", "Together these used 37 vCPU-hours.", "These runs were for 4 cuts of its faces together."]}}